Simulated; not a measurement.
{"material": "amorphous SiO₂/largely crystalline HfO₂ with an oxide layer of 75% Mg and 25% W", "family": "dipole layers between amorphous silica and largely crystalline hafnia", "design": {"dopant": "Mg", "codopant": "W", "share": 25}, "added_cations_1e14_per_cm2": {"Mg": 5.44, "W": 1.81}, "method": "Learned potentials made this structure. NEP89 quenched the two films, and PET-MAD relaxed them, and then, with every mass set to 25 u, melted the middle of the stack at 5000 K, held it at 3200 K for 4.5 ps, cooled it to 1400 K in 9 ps and then to 100 K, and relaxed it. r²SCAN at 500 eV (PAW, Γ point, dipole correction) then relaxed it for up to 12 steps, towards 0.12 eV/Å. Atoms tagged 0 stayed where the potentials put them, and those tagged 2 moved as one body. The undoped stacks' and crystalline oxides' values were calculated beforehand in the DFT code, with the same PAW files. A threshold shift is the vacuum step of a blank, which is the same stack with a layer of HfO₂, less this stack's.", "check_against_measurements": "This method missed its check: for six elements, differences between mean shifts were 0.32 V off, where 0.25 was allowed and predicting no change gives 0.44. That supports a large change's direction, and not its size. The other quantities are unchecked. No measured shift was compared for W.", "limits": "There is no silicon channel, gate metal or fixed charge, and the layer was put at the interface by hand. The potentials have no explicit long-range electrostatics. PET-MAD's energies favour large dipoles more than r²SCAN's do, so it probably exaggerates differences between layers. The slab's free faces can set its gap. The melt's height is fixed by an assumed volume for each oxide, which the added thickness mostly repeats.", "note": "This is one small glass. Its step scatters from glass to glass by 0.6 to 1.2 V, depending on the layer, so only the mean of many is a prediction. A state's shares are as the DFT code divides it among the atoms, and another division would give other shares.", "zero_of_the_shifts": "The blank only adds HfO₂ to HfO₂, which should shift nothing, yet its vacuum step lies 0.26 ± 0.05 V from that of the stack with no layer, for an unknown cause. So the zero of these shifts is unsure by about that much, and those from the blank were mostly more negative than the measured ones. This layer's mean shift is negative from the blank and positive from the stack with no layer, so the calculation doesn't show which way it moves a threshold.", "threshold_shift_of_all_cells_V": {"mean": -0.252, "standard_error": 0.067, "cells": 127, "mean_from_the_stack_with_no_layer": 0.016}, "r2SCAN": {"vacuum_step_hafnia_less_silica_eV": -1.21, "slab_gap_eV": 3.244, "highest_filled_state_shares": {"Si": 0.0, "O": 0.95, "Hf": 0.05, "Mg": 0.0, "W": 0.0}, "lowest_empty_state_shares": {"Si": 0.01, "O": 0.42, "Hf": 0.0, "Mg": 0.02, "W": 0.55}, "threshold_shift_V": -0.406, "largest_force_left_eV_per_angstrom": 0.105, "dopants": {"Mg": {"effective_coordination_number": 4.16, "oxygen_bond_angstrom": 1.984, "share_of_its_oxygens_on_Si": 0.33, "share_of_its_oxygens_on_Hf": 0.48}, "W": {"effective_coordination_number": 4.26, "oxygen_bond_angstrom": 1.802, "share_of_its_oxygens_on_Si": 0.22, "share_of_its_oxygens_on_Hf": 0.33}}, "Si_O_Si_bridges": 44, "oxygens_on_one_Si": 8, "O_O_bonds": 0}, "structure_from_the_learned_potentials": {"cell_angstrom": [10.5, 10.5, 29.0], "elements": "Si O Si O O O O O O Si O O O O Si Si O Si O Si O O O O Si O Si Si O O Si O O Si Si Si O O O Si O Si O O O Si Si Si Si O O O O O O O O O O O Si Si O O Si O O Si O O O O Hf O O O O O O O O O O O Hf Hf Hf O Hf O O O O O Hf Hf O O Hf O Hf O O O Hf O O O O Hf Hf O O Hf O O O O Hf Hf O O Hf Hf O O Hf O O Hf O O O Hf Hf O O O Hf O Hf O Hf O Mg Mg O O O Mg O O O Mg W W O O O O O Mg O Mg", "tags": "11101010110010101110000110000110000010011010110111100110111000100001110011112122211211121222111221212222121122212221211121121112211112211221222211111111111111111111", "positions_angstrom": [[5.389, 8.397, 11.869], [0.035, 1.228, 10.774], [3.836, 10.336, 13.39], [9.895, 1.526, 6.342], [6.706, 1.547, 11.89], [2.95, 8.216, 5.62], [4.162, 8.824, 12.795], [3.954, 6.67, 9.045], [0.118, 1.446, 13.7], [9.889, 1.431, 12.3], [7.539, 0.433, 5.574], [5.524, 9.154, 5.545], [2.362, 10.205, 13.982], [8.316, 4.594, 7.986], [7.423, 0.106, 11.644], [4.426, 3.384, 8.868], [3.595, 3.36, 12.684], [7.232, 4.466, 9.14], [2.195, 2.41, 10.583], [0.412, 2.685, 6.885], [1.203, 8.597, 7.531], [1.874, 0.763, 8.51], [1.94, 2.366, 6.469], [7.253, 5.773, 10.15], [6.987, 5.818, 11.74], [10.326, 4.081, 6.32], [7.068, 9.426, 6.015], [8.041, 10.284, 8.615], [0.317, 2.795, 8.514], [5.185, 8.651, 10.3], [3.875, 3.48, 14.271], [9.375, 7.399, 7.566], [2.1, 6.208, 7.114], [9.219, 7.242, 5.948], [4.06, 9.236, 6.275], [2.875, 1.327, 7.32], [3.233, 2.269, 15.108], [3.12, 4.274, 8.54], [8.546, 5.795, 5.623], [7.474, 2.974, 11.644], [6.597, 9.422, 12.404], [1.636, 7.568, 6.342], [5.808, 6.852, 12.139], [5.764, 4.244, 8.515], [7.62, 3.205, 10.067], [3.56, 2.323, 11.457], [8.265, 1.59, 6.451], [3.982, 8.264, 9.267], [1.386, 7.581, 10.562], [4.66, 2.887, 10.397], [7.575, 10.19, 10.123], [0.289, 7.352, 5.415], [3.415, 0.221, 6.276], [8.287, 6.382, 12.606], [2.588, 8.599, 10.015], [9.588, 9.929, 8.279], [8.955, 2.79, 12.258], [3.862, 0.855, 12.086], [7.986, 5.508, 15.42], [7.849, 1.303, 8.029], [10.303, 8.498, 8.329], [2.657, 5.803, 8.589], [1.598, 6.125, 9.783], [7.112, 9.356, 7.647], [8.732, 4.411, 6.442], [4.313, 8.902, 7.826], [8.168, 8.371, 5.414], [1.066, 1.772, 9.594], [5.023, 0.176, 14.48], [10.5, 8.138, 9.882], [4.19, 2.051, 7.965], [7.878, 3.098, 5.949], [4.185, 10.037, 18.384], [2.736, 6.328, 17.84], [0.809, 6.091, 19.946], [0.672, 8.552, 19.607], [0.725, 4.3, 23.585], [5.474, 1.112, 17.673], [4.227, 4.301, 23.585], [0.726, 9.55, 23.586], [9.478, 1.891, 21.576], [4.311, 0.729, 19.972], [7.803, 8.546, 19.701], [7.726, 9.548, 23.585], [7.815, 9.839, 18.088], [4.177, 4.756, 18.343], [6.053, 7.567, 19.594], [4.228, 9.549, 23.585], [2.376, 7.467, 19.494], [5.977, 9.866, 21.766], [5.975, 1.893, 21.576], [9.478, 9.866, 21.765], [5.954, 8.895, 17.912], [2.526, 8.906, 17.921], [0.392, 4.209, 17.475], [2.476, 8.399, 23.156], [4.223, 7.109, 23.523], [3.234, 4.961, 14.55], [9.478, 3.149, 23.158], [1.108, 5.564, 16.053], [4.227, 5.734, 22.055], [7.729, 4.3, 23.586], [7.729, 7.107, 23.526], [4.228, 1.859, 23.533], [9.54, 7.209, 19.35], [2.476, 4.618, 21.767], [2.689, 7.688, 15.171], [4.403, 6.025, 19.854], [9.478, 4.613, 21.763], [5.977, 3.149, 23.159], [9.478, 8.398, 23.157], [7.691, 3.197, 19.85], [0.727, 7.107, 23.53], [4.228, 0.487, 22.06], [2.471, 7.145, 21.572], [2.526, 0.877, 18.011], [0.728, 1.858, 23.531], [5.416, 3.375, 14.82], [9.538, 1.482, 16.155], [0.807, 10.021, 18.152], [2.479, 1.896, 21.578], [0.488, 2.859, 15.999], [9.332, 2.104, 19.505], [2.477, 3.151, 23.16], [9.435, 8.66, 17.792], [9.022, 3.082, 17.555], [2.358, 2.247, 19.436], [5.978, 4.616, 21.768], [5.978, 7.142, 21.574], [5.961, 2.186, 19.406], [7.542, 6.07, 19.79], [6.06, 3.983, 17.866], [7.813, 0.331, 15.998], [7.728, 0.484, 22.058], [0.726, 5.736, 22.056], [0.51, 3.237, 19.331], [0.485, 0.131, 16.183], [7.727, 1.857, 23.528], [0.728, 0.486, 22.059], [9.472, 0.693, 18.055], [7.729, 5.733, 22.056], [9.48, 7.142, 21.574], [5.977, 8.399, 23.156], [2.478, 9.87, 21.768], [7.901, 4.594, 18.511], [1.603, 1.273, 14.955], [8.825, 0.151, 12.427], [0.743, 0.76, 19.899], [7.55, 0.675, 19.714], [6.828, 9.964, 14.558], [9.518, 5.673, 18.02], [6.751, 4.298, 12.279], [4.22, 3.222, 19.694], [1.44, 8.445, 13.79], [8.528, 6.86, 14.38], [2.799, 6.134, 15.923], [7.382, 8.126, 14.747], [2.475, 3.75, 17.911], [4.643, 5.721, 16.507], [1.3, 7.567, 12.124], [10.135, 7.52, 14.568], [6.218, 4.687, 15.949], [4.221, 8.546, 19.8], [5.002, 1.639, 15.822]]}, "structure_after_r2SCAN": {"cell_angstrom": [10.5, 10.5, 29.0], "elements": "Si O Si O O O O O O Si O O O O Si Si O Si O Si O O O O Si O Si Si O O Si O O Si Si Si O O O Si O Si O O O Si Si Si Si O O O O O O O O O O O Si Si O O Si O O Si O O O O Hf O O O O O O O O O O O Hf Hf Hf O Hf O O O O O Hf Hf O O Hf O Hf O O O Hf O O O O Hf Hf O O Hf O O O O Hf Hf O O Hf Hf O O Hf O O Hf O O O Hf Hf O O O Hf O Hf O Hf O Mg Mg O O O Mg O O O Mg W W O O O O O Mg O Mg", "tags": "11101010110010101110000110000110000010011010110111100110111000100001110011112122211211121222111221212222121122212221211121121112211112211221222211111111111111111111", "positions_angstrom": [[5.415, 8.358, 11.839], [0.022, 1.192, 10.715], [3.821, 10.282, 13.308], [9.895, 1.526, 6.342], [6.722, 1.518, 11.894], [2.95, 8.216, 5.62], [4.178, 8.77, 12.751], [3.954, 6.67, 9.045], [0.182, 1.445, 13.606], [9.908, 1.406, 12.241], [7.539, 0.433, 5.574], [5.524, 9.154, 5.545], [2.353, 10.202, 13.909], [8.316, 4.594, 7.986], [7.443, 0.08, 11.641], [4.426, 3.384, 8.868], [3.595, 3.29, 12.612], [7.235, 4.447, 9.134], [2.188, 2.39, 10.56], [0.412, 2.685, 6.885], [1.203, 8.597, 7.531], [1.874, 0.763, 8.51], [1.94, 2.366, 6.469], [7.273, 5.755, 10.13], [7.024, 5.797, 11.716], [10.326, 4.081, 6.32], [7.068, 9.426, 6.015], [8.041, 10.284, 8.615], [0.317, 2.795, 8.514], [5.214, 8.629, 10.274], [3.904, 3.459, 14.176], [9.375, 7.399, 7.566], [2.1, 6.208, 7.114], [9.219, 7.242, 5.948], [4.06, 9.236, 6.275], [2.875, 1.327, 7.32], [3.268, 2.277, 15.049], [3.12, 4.274, 8.54], [8.546, 5.795, 5.623], [7.485, 2.945, 11.627], [6.625, 9.379, 12.385], [1.636, 7.568, 6.342], [5.832, 6.814, 12.112], [5.764, 4.244, 8.515], [7.611, 3.176, 10.048], [3.564, 2.254, 11.398], [8.265, 1.59, 6.451], [3.987, 8.261, 9.267], [1.385, 7.586, 10.566], [4.678, 2.837, 10.37], [7.582, 10.17, 10.12], [0.289, 7.352, 5.415], [3.415, 0.221, 6.276], [8.329, 6.386, 12.554], [2.6, 8.595, 10.024], [9.588, 9.929, 8.279], [8.971, 2.76, 12.22], [3.87, 0.775, 11.984], [8.012, 5.427, 15.324], [7.849, 1.303, 8.029], [10.303, 8.498, 8.329], [2.657, 5.803, 8.589], [1.596, 6.135, 9.775], [7.112, 9.356, 7.647], [8.732, 4.411, 6.442], [4.313, 8.902, 7.826], [8.168, 8.371, 5.414], [1.061, 1.762, 9.573], [4.996, 0.14, 14.395], [10.505, 8.144, 9.877], [4.19, 2.051, 7.965], [7.878, 3.098, 5.949], [4.121, 10.038, 18.185], [2.693, 6.317, 17.656], [0.755, 6.103, 19.736], [0.595, 8.556, 19.397], [0.657, 4.326, 23.378], [5.46, 1.096, 17.528], [4.159, 4.326, 23.378], [0.658, 9.575, 23.378], [9.41, 1.917, 21.369], [4.199, 0.752, 19.762], [7.725, 8.572, 19.525], [7.659, 9.574, 23.378], [7.748, 9.856, 17.92], [4.125, 4.755, 18.178], [5.99, 7.584, 19.39], [4.16, 9.574, 23.378], [2.312, 7.473, 19.292], [5.91, 9.892, 21.558], [5.907, 1.919, 21.369], [9.41, 9.891, 21.558], [5.899, 8.897, 17.701], [2.464, 8.9, 17.73], [0.353, 4.2, 17.296], [2.408, 8.424, 22.949], [4.156, 7.134, 23.316], [3.277, 4.955, 14.388], [9.41, 3.175, 22.951], [1.102, 5.517, 15.837], [4.159, 5.76, 21.848], [7.661, 4.325, 23.379], [7.661, 7.133, 23.319], [4.16, 1.885, 23.325], [9.47, 7.219, 19.144], [2.409, 4.644, 21.56], [2.678, 7.679, 15.013], [4.334, 6.046, 19.665], [9.41, 4.639, 21.556], [5.909, 3.174, 22.952], [9.41, 8.424, 22.949], [7.654, 3.222, 19.665], [0.659, 7.133, 23.322], [4.16, 0.512, 21.853], [2.403, 7.17, 21.364], [2.463, 0.879, 17.772], [0.66, 1.884, 23.324], [5.458, 3.356, 14.676], [9.499, 1.458, 15.962], [0.746, 10.018, 17.961], [2.411, 1.922, 21.37], [0.498, 2.788, 15.89], [9.28, 2.118, 19.3], [2.409, 3.176, 22.953], [9.333, 8.646, 17.594], [8.967, 3.084, 17.352], [2.323, 2.231, 19.224], [5.91, 4.642, 21.56], [5.91, 7.168, 21.366], [5.917, 2.221, 19.225], [7.479, 6.088, 19.567], [6.007, 3.957, 17.702], [7.733, 0.357, 15.831], [7.66, 0.509, 21.851], [0.659, 5.761, 21.848], [0.465, 3.236, 19.138], [0.403, 0.058, 15.984], [7.659, 1.883, 23.32], [0.661, 0.512, 21.852], [9.417, 0.686, 17.864], [7.661, 5.759, 21.849], [9.412, 7.167, 21.366], [5.909, 8.425, 22.948], [2.41, 9.896, 21.561], [7.858, 4.597, 18.308], [1.633, 1.277, 14.908], [8.856, 0.122, 12.4], [0.7, 0.766, 19.693], [7.502, 0.701, 19.534], [6.751, 9.856, 14.502], [9.48, 5.673, 17.827], [6.789, 4.283, 12.262], [4.171, 3.239, 19.524], [1.339, 8.499, 13.769], [8.537, 6.824, 14.34], [2.784, 6.118, 15.746], [7.329, 8.032, 14.717], [2.437, 3.753, 17.734], [4.634, 5.74, 16.362], [1.279, 7.566, 12.126], [10.115, 7.537, 14.557], [6.199, 4.689, 15.81], [4.162, 8.57, 19.602], [5.069, 1.634, 15.685]]}, "run_times": ["melt and quench of 2 cells with the learned potential PET-MAD, 64 runs (164 atoms): 1,999 to 5,488 s each on 4 vCPUs (AMD EPYC, Intel Xeon).", "r²SCAN relaxation, 128 runs (164 atoms): 104 to 896 s each on 16 vCPUs (AMD EPYC, Intel Xeon).", "HSE06 single point, 4 runs (164 atoms): 408 to 715 s each on 16 vCPUs (AMD EPYC, Intel Xeon)."]}